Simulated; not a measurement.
{"formula": "Zr4Zn2N", "space_group": "Fd-3m", "property": "vacancy", "of": {"defect": "N vacancy", "charge": 0}, "method": {"name": "r²SCAN supercell, relaxed in a fixed cell", "program": "dft", "known_error": "In 25 pure metals the vacancy's energy was 0.3 eV from the measured one on average and up to 1.1 eV off; no alloy or metallic compound was checked, and of magnetic compounds only two oxides, whose O vacancies were 0.3 and 0.9 eV too high."}, "notes": ["It is in a supercell of 56 atoms that repeats every 8.8 Å.", "In the compound the chemical potential of N is at most its element's, and wherever it is lower, the vacancy costs less by as much."], "structure": {"origin_choice": 2, "cell": {"a": 12.442}, "sites": [["Zr", "16c", 0, 0, 0], ["Zr", "48f", 0.4432, 0.125, 0.125], ["Zn", "32e", 0.2132, 0.2132, 0.2132], ["N", "16d", 0.5, 0.5, 0.5]], "relaxed_in": "r²SCAN", "starting_structure": "a calculated one from the Alexandria database"}, "values": {"formation_energy_with_its_atom_put_in_its_element_eV": 4.62, "the_same_with_no_atom_moved_eV": 4.88, "element_as": "N₂ molecules", "change_of_net_moment_muB": 0.0}, "ground_state": {"method": "r²SCAN", "program": "dft", "energy_above_hull_meV_per_atom": 28, "magnetic_order": "none"}, "notes_on_the_results": {"notes": ["Relaxing moves the nearest atoms: 6 Zr by 0.08 Å outwards.", "A learned potential (PET-OMat) gave DFT its first guess, and found no other low minimum by pushing the atoms around this vacancy."]}, "run_times": {"this_property": ["The learned potential PET-OMat, relaxations of a supercell with a vacancy (55 atoms, 1 defect position): 37 s on 16 vCPUs (AMD EPYC).", "r²SCAN relaxation in a fixed cell, 2 runs (25 k-points, 4 steps): 38 s (55 atoms) and 49 s (56 atoms) on 16 vCPUs (Intel Xeon).", "r²SCAN single point, 3 runs (55 atoms): from 97 s (25 k-points, spin-polarised) to 2.8 min (200 k-points) on 16 vCPUs (Intel Xeon), summing to 6.1 min.", "r²SCAN single point, 3 runs: from 17 s (28 atoms, 50 k-points) to 2.0 min (28 atoms, 400 k-points) on 4 vCPUs (Intel Xeon), summing to 3.5 min.", "Together these used 2.4 vCPU-hours.", "Its runs, timed or not, include those on the perfect crystal, but not any shared ones behind its element's energy."]}}